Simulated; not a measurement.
{"material": "amorphous Sr₀.₈Al₀.₂O₁.₁ on 4H-SiC", "family": "amorphous insulators on GaN and silicon carbide", "design": {"channel": "4H-SiC", "host": "Sr", "guest": "Al", "share": 0.2, "nitrogen": 0}, "what": "one cell of amorphous Sr₀.₈Al₀.₂O₁.₁", "formula": "Al10Sr40O55", "method": "Quenched from the melt with the learned potential PET-MAD, which also gave the vibrations, and relaxed with its cell in r²SCAN (our DFT code). The gap with vibrations is from one snapshot, so its difference from the gap at rest is noisy. A gap is at Γ. It passes over one filled level for every 20 anions, and up to as many empty ones that are spread over fewer than ten atoms. Our DFT code is version 0.2.0, and VASP is version 6.6.1, in our patched build r10. PET-MAD gives forces in two ways, as the gradient of its energy and by a quicker direct prediction, which needn't agree with it. This cell was quenched with the gradient, and the glasses in the method's own check against measurements with the direct forces. The optical permittivity is from r²SCAN in VASP.", "check_against_measurements": {"summary": "Barriers for holes were compared with 18 photoemission values from three groups, mostly of simple oxides on GaN. A change of insulator within one group's values was 0.63 eV off, against 1.03 eV for predicting no change, but among the metal oxides alone it was hardly better than predicting no change. Barriers for electrons failed the same check (1.6 eV off, no better than no change), and oxynitrides, the interface's own dipole and the other properties are unchecked.", "properties": {"barrier for holes": {"bar": "missed, with an error in a change of 0.63 eV, where 0.5 was allowed and predicting no change gives 1.03", "least_change_taken_as_resolved": "0.65 eV"}}, "failed": {"barrier for electrons": "an error in a change of 1.63 eV, against a bar of 0.50 and 1.60 for predicting no change"}}, "known_limit": "Against 12 measured cases on GaN and SiC, ten of this method's conduction edges were within about 0.8 eV, as often high as low. MgO's was about 3 eV too low, and that of an oxide of Al and Ti 1.5 eV too high. So a change in the barrier for electrons between insulators was no better than predicting none.", "caveats": ["By our own rule, a cell is partly crystallised if its cations' strongest Bragg peak is over half a perfect crystal's. Glassy ones have 0.15 to 0.4 of it, and some lie between.", "The hybrid's gaps of these glasses can miss those of real films by about 2 eV either way. Silica's is 9.9 eV against a measured 8.9 (Afanas'ev and Stesmans, 2000), and MgO's barriers on GaN are 2.3 eV for holes and 0.1 for electrons, against a measured 1.2 and 2.8 (Supardan and colleagues, 2019)."], "quench_ps": 13.8, "partly_crystallised": false, "density_g_cm3": 4.148, "optical_permittivity_zz": 3.128, "gap_ev": {"r2scan": 2.963, "hse06": 3.903, "dielectric_dependent_pbe0": 5.224, "dielectric_dependent_pbe0_with_vibrations": 4.924}, "cations": {"Al": {"anions_around": 4.0, "median_bond_angstrom": 1.767}, "Sr": {"anions_around": 5.525, "median_bond_angstrom": 2.54}}, "largest_force_left_ev_angstrom": 0.05, "structure_from_learned_potential": {"lattice_angstrom": [[12.313, 0.0, 0.0], [0.0, 12.313, 0.0], [0.0, 0.0, 12.313]], "sites_fractional": [["O", 0.2876, 0.1865, 0.6754], ["O", 0.3495, 0.8396, 0.3626], ["O", 0.5163, 0.7274, 0.5602], ["Sr", 0.9152, 0.3739, 0.3812], ["O", 0.5373, 0.022, 0.9197], ["O", 0.4477, 0.0303, 0.6304], ["Sr", 0.539, 0.2369, 0.9119], ["Sr", 0.3827, 0.6548, 0.4371], ["Sr", 0.6405, 0.2403, 0.4283], ["O", 0.0292, 0.5247, 0.4396], ["Sr", 0.3719, 0.3868, 0.4361], ["O", 0.1653, 0.2943, 0.0856], ["O", 0.1682, 0.9303, 0.6735], ["Sr", 0.8564, 0.6769, 0.7871], ["Sr", 0.1103, 0.2346, 0.885], ["O", 0.9523, 0.2749, 0.0121], ["Al", 0.3677, 0.1324, 0.5672], ["Sr", 0.0246, 0.6116, 0.2456], ["O", 0.1494, 0.3986, 0.8075], ["O", 0.9393, 0.824, 0.65], ["Al", 0.7024, 0.2176, 0.1704], ["Sr", 0.9421, 0.678, 0.5219], ["Sr", 0.0504, 0.414, 0.6408], ["Sr", 0.817, 0.4315, 0.0919], ["O", 0.4937, 0.4124, 0.8298], ["O", 0.0315, 0.902, 0.1785], ["Sr", 0.1329, 0.7312, 0.711], ["O", 0.6757, 0.6175, 0.688], ["O", 0.5496, 0.9263, 0.2923], ["O", 0.0409, 0.0043, 0.3971], ["Al", 0.989, 0.8946, 0.3171], ["O", 0.4529, 0.2098, 0.4817], ["O", 0.6645, 0.866, 0.6649], ["O", 0.7711, 0.2929, 0.27], ["Sr", 0.2469, 0.4771, 0.17], ["O", 0.3826, 0.8523, 0.1323], ["Al", 0.1684, 0.5504, 0.4683], ["O", 0.1735, 0.6422, 0.102], ["O", 0.5804, 0.1739, 0.2357], ["Al", 0.6527, 0.734, 0.6093], ["O", 0.0123, 0.2007, 0.2274], ["O", 0.8265, 0.9519, 0.9105], ["O", 0.6647, 0.3007, 0.0572], ["Sr", 0.3078, 0.0033, 0.7712], ["Sr", 0.2016, 0.8025, 0.2119], ["Al", 0.5223, 0.5769, 0.2139], ["Al", 0.4483, 0.8319, 0.2571], ["O", 0.6993, 0.7986, 0.0806], ["Sr", 0.9108, 0.8239, 0.0402], ["O", 0.1944, 0.0421, 0.9325], ["Sr", 0.5759, 0.5374, 0.9533], ["O", 0.3888, 0.2214, 0.0492], ["Sr", 0.1866, 0.8809, 0.4823], ["Sr", 0.8686, 0.106, 0.3189], ["O", 0.8524, 0.6659, 0.176], ["O", 0.0107, 0.7528, 0.8885], ["Sr", 0.0774, 0.0639, 0.0927], ["Sr", 0.9947, 0.939, 0.7994], ["O", 0.7776, 0.1042, 0.131], ["O", 0.2428, 0.5481, 0.345], ["Sr", 0.6352, 0.4124, 0.6956], ["Sr", 0.633, 0.9831, 0.1148], ["Sr", 0.7145, 0.776, 0.2947], ["Al", 0.0269, 0.3035, 0.1304], ["O", 0.7333, 0.0967, 0.5287], ["O", 0.6505, 0.5697, 0.1504], ["O", 0.0504, 0.7752, 0.3633], ["O", 0.3204, 0.2925, 0.2593], ["Sr", 0.6242, 0.0583, 0.7063], ["O", 0.4816, 0.4754, 0.5778], ["Al", 0.7413, 0.662, 0.0868], ["Sr", 0.6344, 0.5357, 0.472], ["O", 0.2503, 0.0924, 0.1849], ["Sr", 0.8412, 0.224, 0.6304], ["O", 0.7354, 0.7261, 0.4883], ["O", 0.7733, 0.5962, 0.9645], ["O", 0.8475, 0.9081, 0.3331], ["Sr", 0.4437, 0.629, 0.7235], ["Sr", 0.8193, 0.9178, 0.5368], ["O", 0.2697, 0.6453, 0.8262], ["O", 0.9996, 0.2452, 0.5001], ["Sr", 0.1048, 0.1123, 0.6085], ["O", 0.2765, 0.0733, 0.4723], ["Sr", 0.411, 0.096, 0.3148], ["O", 0.9776, 0.1459, 0.758], ["O", 0.5096, 0.7036, 0.2766], ["O", 0.5131, 0.4811, 0.3206], ["O", 0.6944, 0.2273, 0.7775], ["O", 0.7484, 0.3794, 0.5225], ["Sr", 0.3513, 0.6973, 0.9963], ["Sr", 0.3217, 0.3855, 0.72], ["Sr", 0.5107, 0.908, 0.497], ["Sr", 0.1081, 0.5713, 0.9073], ["O", 0.2018, 0.6777, 0.5303], ["Al", 0.2787, 0.2259, 0.1388], ["Sr", 0.3619, 0.0217, 0.0287], ["O", 0.9894, 0.5832, 0.6956], ["O", 0.5118, 0.7042, 0.8896], ["Sr", 0.6405, 0.8476, 0.8825], ["Sr", 0.1443, 0.1745, 0.3617], ["Sr", 0.4973, 0.3426, 0.1687], ["O", 0.432, 0.5379, 0.1089], ["Sr", 0.8199, 0.1508, 0.9268], ["O", 0.9949, 0.4295, 0.1859], ["O", 0.2205, 0.4438, 0.5506]]}, "structure_after_r2scan": {"lattice_angstrom": [[12.03, 0.23, 0.218], [0.23, 12.664, -0.03], [0.218, -0.03, 12.239]], "sites_fractional": [["O", 0.2977, 0.1988, 0.6852], ["O", 0.3233, 0.8273, 0.3602], ["O", 0.5065, 0.7416, 0.5649], ["Sr", 0.9292, 0.3654, 0.3797], ["O", 0.5113, 0.0192, 0.8879], ["O", 0.4674, 0.0456, 0.629], ["Sr", 0.5348, 0.2321, 0.9092], ["Sr", 0.3769, 0.654, 0.4384], ["Sr", 0.6497, 0.2424, 0.4331], ["O", 0.0206, 0.5227, 0.4381], ["Sr", 0.3707, 0.3934, 0.4387], ["O", 0.1757, 0.2954, 0.0862], ["O", 0.1888, 0.9277, 0.6781], ["Sr", 0.8361, 0.6785, 0.7878], ["Sr", 0.1194, 0.2371, 0.8896], ["O", 0.959, 0.2739, 0.0196], ["Al", 0.382, 0.1463, 0.5736], ["Sr", 0.0157, 0.6076, 0.2454], ["O", 0.1334, 0.4023, 0.8104], ["O", 0.9666, 0.8471, 0.6119], ["Al", 0.7205, 0.22, 0.1675], ["Sr", 0.9397, 0.6775, 0.5252], ["Sr", 0.0412, 0.4194, 0.643], ["Sr", 0.8197, 0.4294, 0.0926], ["O", 0.4939, 0.409, 0.8363], ["O", 0.0292, 0.899, 0.1611], ["Sr", 0.1379, 0.7279, 0.7135], ["O", 0.6713, 0.6138, 0.6722], ["O", 0.5233, 0.9273, 0.2922], ["O", 0.0252, 0.9964, 0.3729], ["Al", 0.9679, 0.8931, 0.2942], ["O", 0.4583, 0.2243, 0.4822], ["O", 0.686, 0.8492, 0.678], ["O", 0.7743, 0.3053, 0.265], ["Sr", 0.2442, 0.4726, 0.1686], ["O", 0.3665, 0.8397, 0.1283], ["Al", 0.1602, 0.5503, 0.4661], ["O", 0.1644, 0.6339, 0.0964], ["O", 0.6042, 0.1682, 0.2423], ["Al", 0.6484, 0.7368, 0.6041], ["O", 0.0191, 0.2156, 0.2416], ["O", 0.8143, 0.9582, 0.9062], ["O", 0.6741, 0.294, 0.0528], ["Sr", 0.3281, 0.013, 0.7812], ["Sr", 0.1889, 0.7888, 0.2124], ["Al", 0.5193, 0.5777, 0.2146], ["Al", 0.4309, 0.8293, 0.2546], ["O", 0.698, 0.7952, 0.0751], ["Sr", 0.9075, 0.8276, 0.0308], ["O", 0.2066, 0.0569, 0.9435], ["Sr", 0.5762, 0.5318, 0.9555], ["O", 0.4082, 0.2126, 0.0658], ["Sr", 0.1393, 0.8703, 0.4898], ["Sr", 0.8708, 0.1135, 0.3286], ["O", 0.8522, 0.667, 0.1672], ["O", 0.0013, 0.7584, 0.8727], ["Sr", 0.0774, 0.0691, 0.1018], ["Sr", 0.9883, 0.9375, 0.7842], ["O", 0.8078, 0.1113, 0.1323], ["O", 0.2429, 0.547, 0.3444], ["Sr", 0.6352, 0.4034, 0.6966], ["Sr", 0.6784, 0.9797, 0.1603], ["Sr", 0.7048, 0.7604, 0.2929], ["Al", 0.0341, 0.3058, 0.1348], ["O", 0.7587, 0.0989, 0.5166], ["O", 0.6519, 0.5725, 0.1478], ["O", 0.0153, 0.775, 0.3526], ["O", 0.3261, 0.2961, 0.2642], ["Sr", 0.6387, 0.0447, 0.7129], ["O", 0.4824, 0.4788, 0.582], ["Al", 0.7423, 0.6604, 0.0786], ["Sr", 0.6439, 0.5303, 0.4764], ["O", 0.2547, 0.0992, 0.1953], ["Sr", 0.8515, 0.216, 0.6316], ["O", 0.7354, 0.7241, 0.4815], ["O", 0.7772, 0.5892, 0.958], ["O", 0.8208, 0.9178, 0.2997], ["Sr", 0.4541, 0.6282, 0.7228], ["Sr", 0.8135, 0.9134, 0.5166], ["O", 0.2688, 0.6229, 0.8201], ["O", 0.0177, 0.241, 0.5103], ["Sr", 0.127, 0.1182, 0.628], ["O", 0.2951, 0.0759, 0.4828], ["Sr", 0.4254, 0.1108, 0.3157], ["O", 0.9825, 0.1416, 0.7705], ["O", 0.5012, 0.7045, 0.2732], ["O", 0.5161, 0.4879, 0.3244], ["O", 0.6962, 0.22, 0.7742], ["O", 0.7584, 0.3718, 0.5273], ["Sr", 0.3419, 0.6876, 0.993], ["Sr", 0.3162, 0.4077, 0.7285], ["Sr", 0.4402, 0.9113, 0.4992], ["Sr", 0.091, 0.5698, 0.9062], ["O", 0.1775, 0.6783, 0.522], ["Al", 0.2863, 0.2263, 0.1466], ["Sr", 0.3702, 0.0164, 0.0424], ["O", 0.9841, 0.5914, 0.699], ["O", 0.5143, 0.6977, 0.892], ["Sr", 0.6258, 0.8528, 0.8942], ["Sr", 0.1482, 0.1542, 0.368], ["Sr", 0.5082, 0.3423, 0.1759], ["O", 0.4323, 0.5335, 0.1114], ["Sr", 0.8281, 0.1549, 0.9254], ["O", 0.9984, 0.4318, 0.1846], ["O", 0.2156, 0.4548, 0.5558]]}, "run_times": ["r²SCAN and HSE06 on the channel's crystal in our DFT code (8 atoms): 8 s on 16 vCPUs (Intel Xeon).", "melt and quench of the insulator on the channel with PET-MAD, 10 runs (285 atoms): 1,040 to 2,829 s each on 16 vCPUs (AMD EPYC).", "r²SCAN relaxation of the stack in our DFT code, 10 runs (381 atoms): 298 to 1,256 s each on 16 vCPUs (Intel Xeon).", "melt, quench and vibrations of the glass with PET-MAD, on its energy's gradient, 6 runs (105 atoms): 1,636 to 2,085 s each on 4 vCPUs (Intel Xeon).", "r²SCAN relaxation of the glass in our DFT code, 6 runs (105 atoms): 107 to 632 s each on 16 vCPUs (AMD EPYC, Intel Xeon).", "levels of the glass in our DFT code, once with HSE06 and twice with dielectric-dependent PBE0, 6 runs (105 atoms): 233 to 702 s each on 16 vCPUs (AMD EPYC, Intel Xeon)."]}